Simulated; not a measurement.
{"formula": "Sr3CrTi2O9", "space_group": "C2/m", "property": "magnetic ground state among collinear orders", "method": {"name": "r²SCAN+U (U = 1 eV on Cr and 1.4 eV on Ti)", "program": "dft", "known_error": "On oxides and halides with a U in our tests, it told rightly whether a magnet has a net moment or is an antiferromagnet in 158 of 184, missed measured ordered moments by 0.3 μB on average, and gave an order to 10 of 11 that really have none. Its competing phases and elements may have used one too. Put on one zero, their energies agreed within 0.13 meV per atom in nine of ten, but about one magnetic run in fifty ended in another state."}, "notes": ["The moments are spins alone, and a site's is that within a sphere whose radius is about 0.4 of its atom's shortest bond.", "With a U, an order of the d orbitals can distort a crystal far more than it really does."], "caution": "Some of these results are doubtful; see the notes after them.", "structure": {"cell": {"a": 9.539, "b": 5.468, "c": 6.722, "beta": 90.55}, "sites": [["Sr", "2a", 0, 0, 0], ["Sr", "4i", 0.3333, 0, 0.665], ["Cr", "2c", 0, 0, 0.5], ["Ti", "4i", 0.3323, 0, 0.1692], ["O", "2b", 0, 0.5, 0], ["O", "4e", 0.25, 0.25, 0], ["O", "4i", 0.1693, 0, 0.3355], ["O", "8j", 0.0796, 0.2449, 0.6638]], "relaxed_in": "r²SCAN+U (U = 1 eV on Cr and 1.4 eV on Ti)", "starting_structure": "a calculated one from the Alexandria database"}, "values": {"magnetic_order": "antiferromagnetic", "kind_of_order_is_decided_in_this_method": true, "net_moment_μB_per_formula_unit": 0.0, "site_moments_μB": {"Cr": [1.64, -1.64]}, "list_of_orders": [{"order": "the ground state's order (spins opposed in 2/3 of the Cr–Cr pairs at 5.49 Å and all at 6.72 Å)", "energy_meV_per_magnetic_atom": -1.2}, {"order": "spins opposed in 2/3 of the Cr–Cr pairs at 5.49 Å and none at 6.72 Å", "energy_meV_per_magnetic_atom": -1.2}, {"order": "spins opposed in none of the Cr–Cr pairs at 5.49 Å and all at 6.72 Å", "energy_meV_per_magnetic_atom": -0.3}, {"order": "parallel spins", "energy_meV_per_magnetic_atom": 0}]}, "ground_state": {"method": "r²SCAN+U", "program": "dft", "energy_above_hull_meV_per_atom": 10}, "notes_on_the_results": {"notes": ["By their coarse meshes of k-points, the list's energies can be several meV off.", "The crystal's relaxation began in space group P-3m1 with 15 atoms in the primitive cell, and didn't keep that symmetry.", "Spins are parallel out to 5.47 Å, and opposed in all of the Cr–Cr pairs at 5.50 Å and in all at 6.72 Å.", "This is the lowest state found from 12 collinear starts. The list's distances and energies, per Cr, are from rougher runs with fewer k-points, on the structure to which parallel spins first relaxed. With the two compared states relaxed and with the full k-points, this state lies 14.6 meV per Cr below parallel spins. The list leaves out further states, from +3.5 up.", "Parallel spins gain 13.6 meV per Cr by a distortion that changes the crystal's symmetry, to which an opposed order led, and the comparison allows for that.", "The electrons with a U may settle in several states, and this is the lowest that a search found in this cell. The orbitals with a U have less symmetry than the starting structure, and the atoms were free to follow. A run that starts from free atoms' orbitals, with high parallel spins, ends instead in a metal. That lies 6 meV per atom above the lowest state that a search of the orbitals finds, with both on a starting guess that a learned potential had relaxed and DFT hadn't.", "In our tests on oxides of tetravalent or pentavalent Cr, so narrow a gap in r²SCAN with a U was typically a quarter of HSE06's. So it may be several times too narrow, though the only one that we could set against measurement was too wide."]}}